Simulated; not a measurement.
{"formula": "Sc3CoGa", "space_group": "Fmmm", "property": "Bader charges", "method": {"name": "r²SCAN, with Bader's analysis of the density", "program": "our DFT code", "known_error": "In our tests on over 100 crystals, our DFT code's and VASP's mean charges of an element differed by 0.01 e in the median, and by about 0.3 e at most, in perchlorates, where our DFT code's match a calculation with all the electrons."}, "notes": ["Sites are numbered by element in the order of the structure's list, and are given only where an element's atoms differ by 0.05 e or more.", "A Bader charge is not an oxidation state: in a salt it's usually smaller, and in an alloy it also counts how the atoms share the space.", "Our own script averages the atoms' charges, and gives any maximum of the density on a bond between two like atoms of a non-metal or metalloid to those atoms.", "Electrons between the atoms, as in an electride, count as an atom's unless the density has a maximum there.", "The remaining notes are on the crystal's structure and ground state.", "r²SCAN puts the magnetic metals Cr, Fe and Co too low in energy beside many of their compounds, so one that has been made can seem unstable, most of all where that element is among its competing phases.", "r²SCAN can give a metal moments that are too large, or that the real one lacks, and can choose the wrong order."], "values": {"mean_charges_e": {"Sc": 1.33, "Co": -2.29, "Ga": -1.69}, "charges_of_unlike_sites_e": {"Sc1": 1.37, "Sc2": 1.31}, "mean_basin_volumes_Å3": {"Sc": 12.9, "Co": 26.4, "Ga": 28.9}}, "structure": {"cell": {"a": 5.976, "b": 8.54, "c": 14.766}, "sites": [["Sc", "8i", 0, 0, 0.1985], ["Sc", "16m", 0, 0.1902, 0.3941], ["Co", "8f", 0.25, 0.25, 0.25], ["Ga", "8g", 0.1994, 0, 0]], "relaxed_in": "r²SCAN", "starting_structure": "a calculated one from the Alexandria database"}, "ground_state": {"method": "r²SCAN", "program": "our DFT code", "energy_above_hull_meV_per_atom": 127, "magnetic_order": "antiferromagnetic"}, "notes_on_the_results": {"notes": ["The remaining notes are on the crystal's structure and ground state.", "The crystal's relaxation began in space group C2/m with 10 atoms in the primitive cell, and ended within 0.03 Å of the higher symmetry of space group Fmmm."]}, "run_times": {"this_property": ["Our DFT code, r²SCAN single point with Bader charges, 2 runs (20 atoms, 240 k-points, spin-polarised): 2.1 to 3.0 min each on 16 vCPUs (AMD EPYC)."]}}